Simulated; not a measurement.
{"formula": "K2PbSnTe4", "space_group": "I-42m", "property": "relaxed structure and formation energy", "method": {"name": "r²SCAN+rVV10", "program": "dft"}, "notes": ["A learned potential took the relaxation's first steps, and DFT finished it. No distortion of lower symmetry was looked for, except any that an order of spins or orbitals brings, so the crystal may be unstable against one.", "The values with spin–orbit coupling rest on a further run, with no atom moved. All the others leave it out. In our tests on four compounds of Pb, formation energies lay 0.12 eV per atom below measured enthalpies on average without the coupling, and 0.03 below with it.", "The hull is built from a list of measured and predicted phases of these elements, in the same method. Most of those were relaxed by a learned potential and then loosely by DFT, which in a few left the potential's cell as it was.", "Without spin–orbit coupling, which lowers free atoms of Tl, Pb, Bi and Po, the cohesive energy is too high.", "The formation energy is relative to bcc K, fcc Pb, grey Sn and trigonal Te.", "Our list of phases has no other structure of this formula, so none was compared.", "Without spin–orbit coupling, the gap in r²SCAN+rVV10 of a compound of Pb, Bi or Po can be far wider than the real one, as it is in PbTe and Bi₂Te₃.", "With spin–orbit coupling a gap in r²SCAN+rVV10 is usually too narrow, so it needn't be nearer the real one than the gap without."], "caution": "Some of these results are doubtful; see the notes after them.", "structure": {"cell": {"a": 8.52, "c": 7.802}, "sites": [["K", "4c", 0, 0.5, 0], ["Pb", "2a", 0, 0, 0], ["Sn", "2b", 0, 0, 0.5], ["Te", "8i", 0.1859, 0.1859, 0.2873]], "relaxed_in": "r²SCAN+rVV10", "before_relaxation": {"source": "a calculated one from the Alexandria database", "space_group": "I-42m", "cell": {"a": 8.718, "c": 7.875}, "sites": [["K", "4c", 0, 0.5, 0], ["Pb", "2a", 0, 0, 0], ["Sn", "2b", 0, 0, 0.5], ["Te", "8i", 0.1834, 0.1834, 0.2867]]}}, "values": {"formation_energy_eV_per_atom": -0.739, "energy_above_hull_meV_per_atom": 12, "cohesive_energy_eV_per_atom": 3.04, "band_gap_eV": 0.59, "gap_is_direct": false, "least_direct_gap_eV": 1.33, "density_g_per_cm3": 5.36, "volume_Å3_per_atom": 35.4, "magnetic_order": "none", "formation_energy_with_spin_orbit_eV_per_atom": -0.717, "band_gap_with_spin_orbit_eV": 0.43, "least_direct_gap_with_spin_orbit_eV": 1.16, "dimensions_of_bonding": 3, "is_polar": false, "nearest_neighbours_Å": {"Sn–Te": 2.79, "Pb–Te": 3.17, "K–Te": 3.52}, "neighbours": {"K": "8 Te (4 at 3.52 and 4 at 3.83 Å)", "Pb": "4 Te at 3.17 Å [PbTe₄ tetrahedron, angles 90 to 120°]", "Sn": "4 Te at 2.79 Å [SnTe₄ tetrahedron]", "Te": "1 Sn at 2.79 Å, 1 Pb at 3.17 Å and 4 K (2 at 3.52 and 2 at 3.83 Å)"}, "shortest_distances_of_other_pairs_Å": {"K–K": 3.9, "Pb–Sn": 3.9}, "lowest_mixture_of_other_formulas": [{"formula": "K2SnTe3", "space_group": "Cmce", "share_of_atoms": 0.75, "formation_energy_eV_per_atom": -0.839, "structure_is_from": "the Materials Project"}, {"formula": "PbTe", "space_group": "Fm-3m", "share_of_atoms": 0.25, "formation_energy_eV_per_atom": -0.489, "structure_is_from": "the Materials Project"}], "energy_above_that_mixture_meV_per_atom": 12}, "notes_on_the_results": {"notes": ["With a gap as narrow as this crystal's, r²SCAN+rVV10 can put the wrong valley lowest, as it does in Ge.", "Through its 4 Te, Pb shares edges with 2 Sn. Through its 4 Te, Sn shares edges with 2 Pb. That count leaves out K.", "No moments survive from a start with parallel spins.", "The band gap is indirect, from a point near k = (0, 0, 0.18) to a point near k = (0, 0, 0.75). The least direct gap lies at a point near k = (0, 0, 0.75). Here k is in the reciprocal axes of the conventional cell."], "on_the_method": {"known_error": "On compounds with a large volume per atom in our tests, it missed measured formation enthalpies by 0.06 eV per atom and volumes by 1.7% on average. Its competing phases and elements may have used any of our builds. Put on one zero, their energies agreed within 0.13 meV per atom in nine of ten, but about one magnetic run in fifty ended in another state."}}, "run_times": {"relaxation_and_ground_state": ["The learned potential PET-MAD, first guess at the structure, which DFT may not use (8 atoms): 12 s on 4 vCPUs (AMD EPYC).", "r²SCAN+rVV10 single point, 2 runs (8 atoms): 11 s (45 k-points) and 15 s (32 k-points, spin-polarised) on 4 vCPUs (Intel Xeon).", "r²SCAN+rVV10 relaxation (8 atoms, 32 k-points, 7 steps): 23 s on 4 vCPUs (Intel Xeon).", "r²SCAN+rVV10 relaxation (8 atoms, 144 k-points, 4 steps): 18 s on 16 vCPUs (Intel Xeon).", "r²SCAN+rVV10 single point with band energies (8 atoms, 5×5×5 k-mesh, bands at 59 k-points): 15 s on 16 vCPUs (Intel Xeon).", "r²SCAN+rVV10 single point with band energies (8 atoms, 5×5×5 k-mesh, bands at 11 k-points): 28 s on 4 vCPUs (Intel Xeon).", "r²SCAN+rVV10+SOC single point with band energies, 2 runs (8 atoms, 45 k-points): 17 s (bands at 11 k-points) and 37 s (with a search for the band edges over many further k-points) on 16 vCPUs (Intel Xeon).", "Together these used 29 vCPU-minutes."]}}